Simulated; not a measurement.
{"formula": "RbSbO2", "space_group": "C2/c", "property": "surface energy and band edges", "of": {"face": "(1 1 0)", "termination": "Rb, with O at 0.73 Å beneath it as cut"}, "method": {"name": "r²SCAN on a slab, with HSE06 for the band edges that are marked so", "program": "dft", "known_error": "In our tests on ten faces, ionisation energies were on average 0.4 eV off in HSE06 and 0.8 in r²SCAN, and up to 1.1 and 1.7 too low (MgO), and seven faces' affinities 0.3 and 0.4 eV off on average, and up to 0.9 and 1.2; the surface energy is untested."}, "notes": ["The cut breaks 12.7 Rb–O (2.82 to 3.01 Å) bonds per nm², for the two new faces together.", "The slab is bare and stoichiometric. A learned potential (PET-OMat) chose its cut and starting positions, from which r²SCAN relaxed it, with its middle held. A reconstruction may have been missed.", "The values leave out spin–orbit coupling.", "The remaining notes are on the crystal's structure and ground state.", "The gap in r²SCAN is typically 20 to 30% too narrow, by our tests."], "caution": "The crystal's structure or ground state is in some doubt; see the notes after the results.", "values": {"surface_energy_J_per_m2": 0.24, "ionisation_energy_eV": 3.33, "electron_affinity_eV": 0.77, "ionisation_energy_hse06_eV": 3.75, "electron_affinity_hse06_eV": 0.54, "gap_at_face_eV": 2.56, "tensile_surface_stress_averaged_over_directions_N_per_m": 0.2, "outer_atoms_move_out_from_slab_middle_A": {"Rb": -0.14}}, "structure": {"cell": {"a": 8, "b": 9.021, "c": 5.596, "beta": 123.32}, "sites": [["Rb", "4e", 0, 0.1415, 0.25], ["Sb", "4e", 0, 0.5892, 0.25], ["O", "8f", 0.1756, 0.4528, 0.21]], "relaxed_in": "r²SCAN", "starting_structure": "a calculated one from the Materials Project", "slab": {"atoms": 32, "thickness_A": 21.5, "surface_cell": {"a": 5.6, "b": 6.03, "gamma": 68.6}}}, "ground_state": {"method": "r²SCAN", "program": "dft", "energy_above_hull_meV_per_atom": 0, "magnetic_order": "none"}, "notes_on_the_results": {"notes": ["The remaining notes are on the crystal's structure and ground state.", "Learned potentials relaxed some other structures of this formula and put them higher, and DFT didn't calculate them, so one may still be lower."]}, "run_times": {"this_property": ["The learned potential PET-OMat, first guess at the structure, which DFT may not use (8 atoms): 11 s on 4 vCPUs (Intel Xeon).", "The learned potential PET-OMat, screening and relaxations of candidate slabs, 3 runs (at most 128 atoms): from 60 s (1 face) to 3.5 min (12 faces) on 16 vCPUs (AMD EPYC), summing to 5.7 min.", "r²SCAN relaxation in a fixed cell, 6 runs (9 k-points, cell with vacuum): from 10 s (24 atoms, 5 steps) to 22 s (40 atoms, 6 steps) on 16 vCPUs (AMD EPYC), summing to 86 s.", "r²SCAN single point, 7 runs: from 8 s (8 atoms, 72 k-points) to 23 s (24 atoms, 12 k-points, cell with vacuum) on 4 vCPUs (AMD EPYC), summing to 79 s.", "r²SCAN single point, 5 runs (cell with vacuum): from 11 s (24 atoms, 16 k-points) to 42 s (32 atoms, 16 k-points) on 16 vCPUs, summing to 99 s.", "r²SCAN single point with band energies, 3 runs (cell with vacuum): from 29 s (32 atoms, 16 k-points, bands at 29 k-points) to 35 s (40 atoms, 16 k-points, bands at 20 k-points) on 16 vCPUs (AMD EPYC), summing to 96 s.", "r²SCAN single point with band energies, 2 runs (8 atoms, bands at 1 k-point): 5 s (45 k-points) and 6 s (60 k-points) on 4 vCPUs (AMD EPYC).", "HSE06 single point with band energies (8 atoms, 60 k-points, bands at 2 k-points): 11 s on 16 vCPUs (AMD EPYC).", "HSE06 single point, 3 runs (24 atoms, cell with vacuum): from 18 s to 33 s (both of those: 6 k-points) on 16 vCPUs (AMD EPYC), summing to 73 s.", "Together these used 3.2 vCPU-hours.", "These runs were for 3 cuts of its faces together."]}}